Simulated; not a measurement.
{"formula": "NiRhCu2", "space_group": "P4mm", "property": "electric field gradients and quadrupole couplings", "method": {"name": "r²SCAN", "program": "our DFT code", "known_error": "In our tests on 74 crystals, none a known magnet or with a U, 83 quadrupole couplings lay typically 10% from the measured ones, but small ones can be far off, and in four salts with nearly degenerate d orbitals Fe's Mössbauer splittings were mostly 1.6 to 3 times too large."}, "notes": ["The gradients are for atoms at rest. Vzz is the tensor's principal value of largest size. A coupling is the size of eQVzz/h, for the isotope's tabulated quadrupole moment Q (Stone, IAEA, INDC(NDS)-0833, 2021). A site's number counts its element's sites in the structure's order.", "The gradient at Ni is less sure than the known error says. In our repeats of gradients over 0.3 × 10²¹ V/m² that passed our other checks, our DFT code's and VASP's sizes differed by over a quarter at 17 of 48 sites of Ni and 12 of 44 of Ir, against 4% of all others.", "The gradients are those of the magnetic state, whose order, uneven filling of the orbitals or slight distortion can give a site a gradient or an asymmetry that the structure's symmetry forbids. Where it makes a site's atoms differ, the largest is given. An NQR line leaves out the hyperfine field of that order, which would split it.", "The remaining notes are on the crystal's structure and ground state.", "r²SCAN can give a metal moments that are too large, or that the real one lacks, and can choose the wrong order."], "caution": "Some of these results are doubtful; see the notes after them.", "structure": {"cell": {"a": 2.627, "c": 6.922}, "sites": [["Ni", "1a", 0, 0, 0], ["Rh", "1b", 0.5, 0.5, 0.2486], ["Cu", "1a", 0, 0, 0.5186], ["Cu", "1b", 0.5, 0.5, 0.7602]], "relaxed_in": "r²SCAN", "starting_structure": "a calculated one from the Alexandria database"}, "values": {"sites": {"Ni": {"Vzz_1e21_V_per_m2": -0.75, "asymmetry": 0.0, "isotope": "61Ni", "quadrupole_coupling_size_MHz": 2.96, "highest_NQR_line_MHz": 1.48}, "Rh": {"Vzz_1e21_V_per_m2": -1.64, "asymmetry": 0.0}, "Cu1": {"Vzz_1e21_V_per_m2": 0.04, "asymmetry": 0.0, "Vzz_axis": "along c", "isotope": "63Cu", "quadrupole_coupling_size_MHz": 0.223, "highest_NQR_line_MHz": 0.111}, "Cu2": {"Vzz_1e21_V_per_m2": 0.41, "asymmetry": 0.0, "Vzz_axis": "along c", "isotope": "63Cu", "quadrupole_coupling_size_MHz": 2.19, "highest_NQR_line_MHz": 1.1}}}, "ground_state": {"method": "r²SCAN", "program": "our DFT code", "energy_above_hull_meV_per_atom": 40, "magnetic_order": "ferromagnetic", "kind_of_order_is_decided_in_this_method": false}, "notes_on_the_results": {"notes": ["By Löwdin's projections, Cu1's d orbitals hold 9.76 electrons, and dxy + dx²−y² − (dxz + dyz)/2 − dz² is +0.01, with z along the axis of Vzz; Cu2's d orbitals hold 9.78 electrons, and dxy + dx²−y² − (dxz + dyz)/2 − dz² is 0.00, with z along the axis of Vzz. These counts move charge from anions to cations, so they compare only between sites with like neighbours, and to about 0.03 electron. A positive imbalance makes Vzz more positive, but uneven p orbitals, which aren't counted, often outweigh it.", "At Ni and Rh, a coarser mesh of k-points may change the gradient by up to a quarter, or by 0.04 × 10²¹ V/m² where it is small.", "The remaining notes are on the crystal's structure and ground state.", "The magnetic order is undecided, since the lowest states are too close to rank with confidence.", "The ground state leaves out spin–orbit coupling, which is strong on Rh, and can change or remove the moments, and with them the order and any gap."]}, "run_times": {"this_property": ["Our DFT code, r²SCAN single point with electric field gradients, 2 runs (4 atoms, spin-polarised): 60 s (7,744 k-points) and 2.5 min (21,142 k-points) on 16 vCPUs (AMD EPYC).", "Our DFT code, r²SCAN single point (4 atoms, 4,704 k-points, spin-polarised): 3.2 min on 4 vCPUs (AMD EPYC).", "Together these used 68 vCPU-minutes."]}}